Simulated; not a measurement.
{"formula": "Sr2CoGa6", "space_group": "C2/m", "property": "relaxed structure and formation energy", "method": {"name": "r²SCAN", "program": "dft", "known_error": "On magnetic metals in our tests, it missed measured formation enthalpies by 0.08 eV per atom and volumes by 2% on average. Its competing phases and elements may have used any of our builds. Put on one zero, their energies agreed within 0.13 meV per atom in nine of ten, but about one magnetic run in fifty ended in another state."}, "notes": ["A learned potential took the relaxation's first steps, and DFT finished it. No distortion of lower symmetry was looked for, except any that an order of spins or orbitals brings, so the crystal may be unstable against one.", "The hull is built from a list of measured and predicted phases of these elements, in the same method. Most of those were relaxed by a learned potential and then loosely by DFT, which in a few left the potential's cell as it was.", "In our tests the cohesive energies of 22 transition metals missed by 0.4 eV per atom on average, and a compound carries its elements' errors in proportion.", "The states at the Fermi level are averaged over about 0.1 eV.", "A label such as Ga1 counts that element's sites, in the structure's order.", "Our list of phases has no other structure of this formula, so none was compared.", "r²SCAN puts the magnetic metals Cr, Fe and Co too low in energy beside many of their compounds, so one that has been made can seem unstable, most of all where that element is among its competing phases. In our tests, the formation energies of CoSb, Co₂P, Zr₂Co, HfCo₂, FeGe, FeSi and Cr₃Si lay about 0.1 to 0.2 eV per atom above measured ones, but those of Pt's alloys with Cr or Fe (CrPt₃, FePt, FePt₃ and Fe₃Pt) lay about as far below."], "caution": "Some of these results are doubtful; see the notes after them.", "structure": {"cell": {"a": 12.063, "b": 5.994, "c": 5.307, "beta": 91.27}, "sites": [["Sr", "4i", 0.3047, 0, 0.2127], ["Co", "2a", 0, 0, 0], ["Ga", "4i", 0.1204, 0, 0.6517], ["Ga", "8j", 0.0661, 0.281, 0.2825]], "relaxed_in": "r²SCAN", "before_relaxation": {"source": "a calculated one from the Alexandria database", "space_group": "P-3m1", "cell": {"a": 6.239, "c": 5.551}, "sites": [["Sr", "2d", "1/3", "2/3", 0.1894], ["Co", "1a", 0, 0, 0], ["Ga", "6i", 0.1621, 0.8379, 0.6908]]}}, "values": {"formation_energy_eV_per_atom": -0.331, "energy_above_hull_meV_per_atom": 145, "cohesive_energy_eV_per_atom": 3.15, "band_gap_eV": 0.0, "states_at_fermi_level_per_eV_per_atom": 0.43, "unenhanced_sommerfeld_coefficient_mJ_per_K2_per_mol_of_atoms": 1.01, "density_g_per_cm3": 5.65, "volume_Å3_per_atom": 21.31, "magnetic_order": "antiferromagnetic", "kind_of_order_is_decided_in_this_method": false, "net_moment_μB_per_formula_unit": 0.0, "dimensions_of_bonding": 3, "is_polar": false, "nearest_neighbours_Å": {"Co–Ga": 2.38, "Sr–Ga": 3.21}, "neighbours": {"Sr": "12 Ga at 3.21 to 3.68 Å, 1 Co at 3.82 Å and 2 Sr at 3.96 Å", "Co": "6 Ga at 2.38 Å [octahedron, angles 73 to 107°]", "Ga1": "1 Co at 2.38 Å, 4 Ga (2 at 2.65 and 2 at 2.84 Å) and 4 Sr (2 at 3.21, 1 at 3.26 and 1 at 3.68 Å) [1 more Ga at 3.29 Å]", "Ga2": "1 Co at 2.38 Å, 4 Ga at 2.63 to 2.84 Å and 4 Sr at 3.34 to 3.43 Å [2 more Ga at 3.36 to 3.37 Å]"}, "lowest_mixture_of_other_formulas": [{"formula": "SrGa2", "space_group": "P6/mmm", "share_of_atoms": 0.5, "formation_energy_eV_per_atom": -0.602, "structure_is_from": "the Materials Project"}, {"formula": "SrGa4", "space_group": "I4/mmm", "share_of_atoms": 0.278, "formation_energy_eV_per_atom": -0.479, "structure_is_from": "the Materials Project"}, {"formula": "CoGa", "space_group": "Pm-3m", "share_of_atoms": 0.222, "formation_energy_eV_per_atom": -0.189, "structure_is_from": "the Materials Project"}], "energy_above_that_mixture_meV_per_atom": 145}, "notes_on_the_results": {"notes": ["The crystal's relaxation began in space group P-3m1 with 9 atoms in the primitive cell, and didn't keep that symmetry.", "The formation energy is relative to fcc Sr (ferromagnetic in r²SCAN, unlike the real metal; the moments lower that metal by about 8 meV per Sr atom), ferromagnetic fcc Co (lower in r²SCAN than its usual form) and α-Ga.", "The magnetic order is undecided, since the lowest states are too close to rank with confidence. Only some starts reach its moments, and DFT often gives such a metal moments that the real one lacks, so this one's may not be real."]}, "run_times": {"relaxation_and_ground_state": ["The learned potential PET-OMat, first guess at the structure, which DFT may not use (9 atoms): 10 s on 4 vCPUs (AMD EPYC).", "r²SCAN single point, 10 runs (9 atoms): from 10 s (180 k-points, light settings) to 37 s (288 k-points, spin-polarised, light settings) on 4 vCPUs (Intel Xeon), summing to 3.4 min.", "r²SCAN single point, 9 runs (18 atoms): from 10 s (90 k-points, spin-polarised, light settings) to 93 s (384 k-points, spin-polarised) on 16 vCPUs (Intel Xeon), summing to 3.8 min.", "r²SCAN relaxation, 9 runs: from 12 s (9 atoms, 243 k-points, 5 steps) to 2.8 min (18 atoms, 108 k-points, spin-polarised, 12 steps) on 16 vCPUs (Intel Xeon), summing to 7.5 min.", "r²SCAN single point, 16 runs (spin-polarised): from 27 s (9 atoms, 60 k-points) to 4.2 min (18 atoms, 288 k-points) on 4 vCPUs (Intel Xeon), summing to 29 min.", "r²SCAN single point, 5 runs (18 atoms, spin-polarised): from 2.3 min (288 k-points) to 4.6 min (768 k-points) on 16 vCPUs (Intel Xeon), summing to 16 min.", "r²SCAN relaxation, 4 runs (spin-polarised): from 50 s (9 atoms, 240 k-points, 7 steps) to 4.3 min (18 atoms, 108 k-points, 3 steps) on 16 vCPUs (Intel Xeon), summing to 8.3 min.", "r²SCAN relaxation, 3 runs (9 atoms, 243 k-points, spin-polarised): from 63 s (5 steps) to 3.4 min (10 steps) on 4 vCPUs (Intel Xeon), summing to 6.3 min.", "r²SCAN single point with band energies (18 atoms, 288 k-points, bands at 304 k-points, spin-polarised): 3.6 min on 16 vCPUs (Intel Xeon).", "Together these used 13 vCPU-hours."]}}